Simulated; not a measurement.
{"formula": "BaCaPdSi3", "space_group": "Fmmm", "property": "Bader charges", "method": {"name": "r²SCAN, with Bader's analysis of the density", "program": "our DFT code", "known_error": "In our tests on over 100 crystals, our DFT code's and VASP's mean charges of an element differed by 0.01 e in the median, and by about 0.3 e at most, in perchlorates, where our DFT code's match a calculation with all the electrons."}, "notes": ["Sites are numbered by element in the order of the structure's list, and are given only where an element's atoms differ by 0.05 e or more.", "A Bader charge is not an oxidation state: in a salt it's usually smaller, and in an alloy it also counts how the atoms share the space.", "Our own script averages the atoms' charges, and gives any maximum of the density on a bond between two like atoms of a non-metal or metalloid to those atoms.", "Electrons between the atoms, as in an electride, count as an atom's unless the density has a maximum there."], "values": {"mean_charges_e": {"Ba": 1.22, "Ca": 1.46, "Pd": -1.14, "Si": -0.51}, "charges_of_unlike_sites_e": {"Si1": -0.43, "Si2": -0.55}, "mean_basin_volumes_Å3": {"Ba": 25.6, "Ca": 15.4, "Pd": 27.5, "Si": 24.3}}, "structure": {"cell": {"a": 8.39, "b": 9.445, "c": 14.274}, "sites": [["Ba", "8h", 0, 0.2465, 0], ["Ca", "8f", 0.25, 0.25, 0.25], ["Pd", "8i", 0, 0, 0.1687], ["Si", "8i", 0, 0, 0.3325], ["Si", "16n", 0.2468, 0, 0.4127]], "relaxed_in": "r²SCAN", "starting_structure": "a calculated one from the Open Quantum Materials Database"}, "ground_state": {"method": "r²SCAN", "program": "our DFT code", "energy_above_hull_meV_per_atom": 40, "magnetic_order": "none"}, "run_times": {"this_property": ["Our DFT code, r²SCAN single point with Bader charges (12 atoms, 360 k-points): 11 s on 16 vCPUs (AMD EPYC)."]}}